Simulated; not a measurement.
{"formula": "Pb2O3", "space_group": "P2_1/c", "property": "point defect", "of": {"defect": "F on O's site", "site": ["O", "4e", 0.3677, 0.1272, 0.7621]}, "method": {"name": "HSE06 supercell at one k-point, with the atoms held where r²SCAN left them after a search in PBEsol, and corrected for its size", "program": "VASP 6.6.1, with our DFT code for the band gap and the permittivities, and pydefect 0.10.1 for the correction", "known_error": "Twenty donors' levels were 0.13 eV from measured ones on average, but the eight deeper than 0.1 eV were 0.3 off and the worst 1.2."}, "notes": ["Only the nearest neighbours are listed, so longer bonds may be left out.", "The remaining notes are on the crystal's structure and ground state.", "The gap in r²SCAN is typically 20 to 30% too narrow, by our tests."], "caution": "Some of these results are doubtful; see the notes after them.", "values": {"host_band_gap_eV": 2.0, "stable_charges": null, "transition_levels": [{"charges": "+1/-1", "above_valence_band_eV": null, "below_conduction_band_eV": null}]}, "structure": {"cell": {"a": 7.601, "b": 5.673, "c": 7.879, "beta": 113.02}, "sites": [["Pb", "4e", 0.0871, 0.2457, 0.1165], ["Pb", "4e", 0.3876, 0.7423, 0.8499], ["O", "4e", 0.0629, 0.0697, 0.3584], ["O", "4e", 0.1907, 0.5899, 0.551], ["O", "4e", 0.3677, 0.1272, 0.7621]], "relaxed_in": "r²SCAN", "starting_structure": "a calculated one from the Materials Project"}, "ground_state": {"method": "r²SCAN", "program": "our DFT code", "energy_above_hull_meV_per_atom": 9, "magnetic_order": "none"}, "notes_on_the_results": {"notes": ["Charges from +1 to −1 were calculated, in a supercell of 60 atoms whose images lie 9.5 Å apart. There, at one mean-value k-point, away from Γ, VASP relaxed eleven defect structures with PBEsol, and then, with r²SCAN, the best at each charge that the defect held. A relaxation stops, often at its first step in the second functional, once it is predicted to gain under 4 meV more in the first or 8 meV in the second, and that gain is counted. One that runs out of steps may have up to 50 meV left. The size correction (after Kumagai and Oba) uses a static permittivity of 21 to 34 by axis. Of three sites it is on the one that is lowest at a charge of +1, by 0.04 and 0.32 eV in PBEsol. Its other charges were started only there, and on another site its levels may differ.", "VASP then ran HSE06 on four of the defect's structures and on the perfect cell, with the atoms held. Those are the states that were stable in r²SCAN or might become so, and the hybrid hasn't tested any other charge. The valence-band top is the perfect cell's highest level, moved by r²SCAN's step from its k-point to the true top, and the gap of 2.0 eV is HSE06's by our DFT code. These values leave out spin–orbit coupling, which narrows the ground state's gap by 0.02 eV.", "As the Fermi level rises through the gap, the defect's charge seems to go from +1 to −1. (+1/−1) isn't settled: at a charge of 0, the study in r²SCAN, with self-interaction taken out, traps its electron, and the hybrid binds it less than that study does, and by under 0.6 eV if at all, on a structure from that study. Whatever that state's energy, the charges +1 and −1 cross 1.55 eV above the valence-band top and 0.45 eV below the conduction-band bottom, so the donor level is at least that deep. The charge of −1 may not be stable at all, since the state at a charge of 0 may lie lower.", "Counting from the valence-band top, the study from r²SCAN's energies, in the same gap, has (+1/−1) at 1.50 eV.", "At a charge of +1, it has 3 Pb at 2.25 to 2.71 Å, where O had 3 Pb at 2.11 to 2.44 Å. At a charge of −1, it has 4 Pb at 2.27 to 2.70 Å and 1 O at 2.67 Å, where O had 3 Pb at 2.11 to 2.44 Å, and lies 0.6 Å off the site.", "These further numbers aren't settled. A state at a charge of 0 isn't counted, since a carrier is bound less than in r²SCAN with its self-interaction taken out. If it is counted, then by HSE06's own states, at +1, 0 and −1, the metastable (+1/0) lies 0.18 eV below the conduction-band bottom.", "The remaining notes are on the crystal's structure and ground state.", "Learned potentials relaxed some other structures of this formula and put them higher, and DFT didn't calculate them, so one may still be lower."]}, "run_times": {"this_property": ["Our DFT code, r²SCAN single point (20 atoms, 36 k-points): 13 s on 4 vCPUs (AMD EPYC).", "Our DFT code, HSE06 single point with band energies (20 atoms, 75 k-points, bands at 2 k-points): 4.9 min on 16 vCPUs (AMD EPYC).", "Our DFT code, r²SCAN single point with band energies (20 atoms, 75 k-points, bands at 4 k-points): 28 s on 4 vCPUs (AMD EPYC).", "Our DFT code, r²SCAN DFPT Γ-point phonons, permittivity and Born charges with their ground state (20 atoms, 60 k-points, further k-points of its own for the field's response): 88 s on 16 vCPUs (AMD EPYC).", "pydefect, finite-size charge corrections, 20 runs: 2 to 5 s each on 4 vCPUs (AMD EPYC), summing to 62 s.", "Its runs, timed or not, include those on the perfect crystal, and the semilocal search for the defect's structures."]}}